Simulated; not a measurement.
{"formula": "Rb2YZn3F12", "space_group": "R-3m", "property": "Bader charges", "method": {"name": "r²SCAN, with Bader's analysis of the density", "program": "our DFT code", "known_error": "In our tests on over 100 crystals, our DFT code's and VASP's mean charges of an element differed by 0.01 e in the median, and by about 0.3 e at most, in perchlorates, where our DFT code's match a calculation with all the electrons."}, "notes": ["Sites are numbered by element in the order of the structure's list, and are given only where an element's atoms differ by 0.05 e or more.", "A Bader charge is not an oxidation state: in a salt it's usually smaller, and in an alloy it also counts how the atoms share the space.", "Our own script averages the atoms' charges, and gives any maximum of the density on a bond between two like atoms of a non-metal or metalloid to those atoms.", "Electrons between the atoms, as in an electride, count as an atom's unless the density has a maximum there."], "caution": "The crystal's structure or ground state is in some doubt; see the notes after the results.", "values": {"mean_charges_e": {"Rb": 0.94, "Y": 2.39, "Zn": 1.63, "F": -0.76}, "charges_of_unlike_sites_e": {"F1": -0.72, "F2": -0.81}, "mean_basin_volumes_Å3": {"Rb": 30.5, "Y": 12.5, "Zn": 7.8, "F": 15.7}}, "structure": {"cell": {"a": 7.333, "c": 18.651}, "sites": [["Rb", "6c", 0, 0, 0.3865], ["Y", "3a", 0, 0, 0], ["Zn", "9d", 0.5, 0, 0.5], ["F", "18h", 0.1298, 0.8702, 0.1743], ["F", "18h", 0.149, 0.851, 0.9421]], "relaxed_in": "r²SCAN", "starting_structure": "a calculated one from the Alexandria database"}, "ground_state": {"method": "r²SCAN", "program": "our DFT code", "energy_above_hull_meV_per_atom": 46, "magnetic_order": "none"}, "notes_on_the_results": {"notes": ["The remaining notes are on the crystal's structure and ground state.", "The ground state's Fermi level lies about 0.5 eV below a gap of about 5.3 eV, with 1 hole between them for every 18 atoms.", "By the formula's charges, its anions' p bands have holes, which r²SCAN tends to spread too far. A real crystal would probably trap those, on single anions or between two, and so have a gap."]}, "run_times": {"this_property": ["Our DFT code, r²SCAN single point with Bader charges (18 atoms, 7×7×7 k-mesh, spin-polarised): 58 s on 16 vCPUs (Intel Xeon)."]}}